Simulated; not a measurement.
{"formula": "Na2Pd(NO3)4", "space_group": "P2_1/c", "property": "surface energy and band edges", "of": {"face": "(0 1 0)", "termination": "half a plane of O, with N at 1.02 Å, 2 O at 1.20 Å, half a plane of O at 1.58 Å, O at 1.84 Å, N at 1.92 Å, Na at 2.21 Å, O at 2.55 Å, Pd at 2.73 Å, O at 2.90 Å, Na at 3.24 Å, N at 3.53 Å, O at 3.62 Å, 2 O at 3.90 Å, 2 O at 4.26 Å, N at 4.44 Å, N at 4.94 Å, 2 O at 5.11 Å, 2 O at 5.48 Å and O at 5.76 Å beneath it as cut"}, "method": {"name": "r²SCAN on a slab, with HSE06 for the band edges that are marked so", "program": "dft", "known_error": "In our tests on ten faces, ionisation energies were on average 0.4 eV off in HSE06 and 0.8 in r²SCAN, and up to 1.1 and 1.7 too low (MgO), and seven faces' affinities 0.3 and 0.4 eV off on average, and up to 0.9 and 1.2; the surface energy is untested."}, "notes": ["The band edges are the crystal's own, and leave out the face's states in the gap.", "The cut isn't flat, but goes round some atoms.", "The cut breaks 12.6 Na–O (2.37 to 2.88 Å) bonds per nm², for the two new faces together.", "The slab is bare and stoichiometric. A learned potential (PET-OMat) chose its cut and starting positions, from which r²SCAN relaxed it, with its middle held. A reconstruction may have been missed.", "The remaining notes are on the crystal's structure and ground state.", "In our tests on compounds of Rh, Ir, Pd, Pt or Au with oxygen or a halogen, the gap in r²SCAN was typically 30 to 50% narrower than HSE06's, which may itself be too wide."], "values": {"surface_energy_J_per_m2": 0.26, "ionisation_energy_eV": 7.44, "electron_affinity_eV": 5.24, "ionisation_energy_hse06_eV": 8.61, "electron_affinity_hse06_eV": 4.68, "gap_at_face_eV": 1.81, "filled_surface_states_above_valence_top_eV": 0.39, "tensile_surface_stress_averaged_over_directions_N_per_m": 0.1, "outer_atoms_move_out_from_slab_middle_A": {"O": -0.1}}, "structure": {"cell": {"a": 7.081, "b": 7.836, "c": 8.941, "beta": 92.61}, "sites": [["Na", "4e", 0.276, 0.0654, 0.3813], ["Pd", "2a", 0, 0, 0], ["N", "4e", 0.1444, 0.1029, 0.7206], ["N", "4e", 0.3141, 0.7182, 0.5682], ["O", "4e", 0.0519, 0.5221, 0.1779], ["O", "4e", 0.1484, 0.1462, 0.8619], ["O", "4e", 0.1755, 0.6977, 0.4693], ["O", "4e", 0.237, 0.1931, 0.6389], ["O", "4e", 0.3431, 0.6136, 0.6682], ["O", "4e", 0.4107, 0.6521, 0.0526]], "relaxed_in": "r²SCAN", "starting_structure": "a measured one from the Crystallography Open Database", "slab": {"atoms": 114, "thickness_A": 23.5, "surface_cell": {"a": 7.08, "b": 8.94, "gamma": 87.4}}}, "ground_state": {"method": "r²SCAN", "program": "dft", "energy_above_hull_meV_per_atom": 0, "magnetic_order": "none"}, "run_times": {"this_property": ["The learned potential PET-OMat, first guess at the structure, which DFT may not use (38 atoms): 14 s on 4 vCPUs (AMD EPYC).", "The learned potential PET-OMat, screening and relaxations of candidate slabs, 4 runs: from 1.7 min (at most 128 atoms, 1 face) to 19 min (at most 128 atoms, 12 faces) on 16 vCPUs, summing to 35 min.", "r²SCAN relaxation in a fixed cell, 6 runs (cell with vacuum): from 34 s (114 atoms, 6 k-points, 5 steps) to 1.7 min (76 atoms, 6 k-points, 6 steps) on 16 vCPUs, summing to 5.8 min.", "r²SCAN single point, 12 runs: from 4 s (38 atoms, 3×3×3 k-mesh) to 2.5 min (114 atoms, 9 k-points, cell with vacuum) on 16 vCPUs, summing to 6.0 min.", "r²SCAN single point with band energies, 4 runs: from 6 s (38 atoms, 3×3×3 k-mesh, bands at 1 k-point) to 91 s (114 atoms, 9 k-points, bands at 20 k-points, cell with vacuum) on 16 vCPUs, summing to 3.8 min.", "r²SCAN single point with band energies (38 atoms, 24 k-points, bands at 1 k-point): 24 s on 4 vCPUs (Intel Xeon).", "HSE06 single point with band energies (38 atoms, 24 k-points, bands at 2 k-points): 24 s on 32 vCPUs (Intel Xeon).", "HSE06 single point, 3 runs (76 atoms, 4 k-points, cell with vacuum): 53 to 73 s each on 16 vCPUs (AMD EPYC), summing to 3.1 min.", "Together these used 15 vCPU-hours.", "These runs were for 3 cuts of its faces together."]}}